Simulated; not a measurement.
{"film": "amorphous InGaZnO₄ of low density (5.24 g/cm³)", "defect": "an added O₂ molecule", "method": "Plane-wave PAW DFT in our DFT code, at the one k-point (¼, ¼, ¼) and at the film's own fixed lattice. r²SCAN found the structures, with the middle of a smooth cutoff at 330 eV in the searches and then at 540 eV. HSE06, DD-PBE0 and HISS are single points at those structures, at 510 eV. DD-PBE0 has 1/ε∞ = 0.307 of exact exchange, by the film's calculated ε∞, and HISS is a double range-separated hybrid. An even number of electrons was relaxed without spin, and then tested for a lower magnetic state in r²SCAN, but not in the hybrids. \"HSE06, relaxed\" is no single point, but has each structure converged again in HSE06. At each charge DFT relaxed starting structures about the site. Where a first round of those gave a form of the wanted sort, with an even number of electrons, a learned potential proposed more. The lowest form of that sort was taken, which needn't be the lowest in the cell. Where hops were searched, it then settled, step by step, into any lower minimum that it reaches with its charge kept, either over less than 0.2 eV or, if that minimum is no hop away, by a way no higher than its lowest hop. The film wasn't annealed about it. The two added O stay bonded: as a molecule at 0, a superoxide at −1 and a peroxide at −2. Unlike other even forms, the molecule was relaxed with spin, as a triplet, and has to keep at least 1.4 of its spin of 2 on its own atoms. Two separate added O may lie lower, and so may the charge −4, as two oxide ions. The first starts lay within about 3.5 Å of the chosen O, and were followed wherever they relaxed to. No dispersion correction was added, which would lower a molecule's energy in the film. Its turning and rattling are treated as harmonic vibrations, which is crude in a wide void. A formation energy has the Fermi level at the same method's conduction edge, counts O from ½O₂ at rest, and has Kumagai and Oba's correction for a charge's images. A level (q/q′) is the Fermi level at which those charges' lowest forms tie. Unless they say otherwise, levels are counted from the same method's conduction edge in the perfect cell, with its atoms at rest, so a positive one is in the band. The valence edge is that cell's highest filled level, and a level under it means that the holes would rather be in the band. Two charges' forms may lie at different places, and what is calculated from both then includes the energy of that move. A site that has no such form, as one that traps nothing, has no value. Two sites that lead to one form count once. Each quantity is over the sites that have it in all the methods shown, if there are at least four, and a method that lacks over a fifth of its sites isn't shown. Any groups are by the metals about the defect's anion, or for a level or a filling about the O that was taken out.", "film's_making": "The film is modelled by 8 cubic, periodic and stoichiometric cells of 168 atoms, with no surface and no hydrogen of their own. A learned potential cooled each from a melt, at 10 K/ps from 1,900 to 700 K, in a swollen box that it then released, which left it less dense, with wider voids. r²SCAN relaxed the cells to zero pressure, though a cube keeps a shear stress of about 1 GPa, and aged them: it put a vacancy (neutral, and +2) or a proton at each O, or a hydride beside each metal atom, relaxed, undid that and relaxed again, and kept any form that was over 0.04 eV lower with no O–O or metal–metal bond. A wider search can still find lower ones. A sputtered or ALD film isn't made so, and its structure may differ.", "known_errors": {"levels": "At 30 sites of ten such defects in three compositions, r²SCAN's search was repeated with up to twice the starts and other random shakes. Of their 55 forms, 51 kept their energy within 0.05 eV. The other four differed by 0.3 to 0.5 eV (20 to 35% of r²SCAN's mean gap), two each way, so a search can miss a lower form. In cells four times as large, relaxed again in r²SCAN at the lower cutoff and with no new search, 55 formation energies moved by 0.13 eV, and 39 levels by 0.12 (root mean squares; both about 9% of that gap). Those of charged added O, of two holes and of two trapped electrons moved by up to 0.5. At the same structures, 16 r²SCAN levels differed in VASP by 0.04 eV, and 47 formation energies by 0.08 (root mean squares; 3 and 6% of that gap). From each method's conduction edge, 27 two-electron levels of added O, and of N, F or Cl in an O's place, lay on average 0.60 eV higher in r²SCAN than in the RPA with G₀W₀'s edge, and 0.42 higher in HSE06 (20 and 14% of G₀W₀'s gap). DD-PBE0's and HISS's differed from the RPA's by 2 and 4% of it (root mean squares)."}, "lab_check": {"levels": "No energy or level of this defect in an amorphous film was compared with a measurement, so those and their trends with composition are unchecked. We found no sound measured energy of a peroxide of In, Ga or Zn. In crystals, the enthalpies of making Li₂O₂, SrO₂ and BaO₂ from their metals' oxides and O₂ were compared with measured ones, at 298 K and with r²SCAN's harmonic modes. HSE06's were too high by 0.29 eV for each added O (a root mean square; 49% of their size), which misses our bar of 0.2 eV, DD-PBE0's by 49%, HISS's by 41% and r²SCAN's by 27%. HSE06's changes between metals were off by 17% of the measured changes, within our bar of 50%. HSE06's gap of amorphous InGaZnO₄ is 21% under measured ones, and DD-PBE0's and HISS's are 8 to 9% over."}, "density_g/cm³": 5.24, "sites": "8 in 8 cells, each an O that was chosen beside its cell's widest void", "of_which_had_their_hops_searched,_and_so_could_settle_lower": 8, "mean_gap_eV": {"r²SCAN": 1.39, "HSE06": 2.52, "DD-PBE0": 3.78, "HISS": 3.4, "HSE06, relaxed": 2.58}, "sites_with_a_form_from_r²SCAN's_search,_by_charge": {"0": 8, "−1": 8, "−2": 8}, "sites_with_both_even_charges,_by_the_stablest_at_the_conduction_edge": {"r²SCAN": {"−2": 6, "−1": 1, "0": 1}, "HSE06": {"−2": 8}, "DD-PBE0": {"−2": 8}, "HISS": {"−2": 8}, "HSE06, relaxed": {"−2": 7}}, "the level (0/−2) from the conduction edge, in eV": {"sites": 7, "mean": {"r²SCAN": -0.19, "HSE06": -0.34, "DD-PBE0": -0.84, "HISS": -0.73, "HSE06, relaxed": -0.38}, "standard_deviation": {"r²SCAN": 0.19, "HSE06": 0.19, "DD-PBE0": 0.18, "HISS": 0.2, "HSE06, relaxed": 0.18}, "least": {"r²SCAN": -0.53, "HSE06": -0.67, "DD-PBE0": -1.18, "HISS": -1.12, "HSE06, relaxed": -0.71}, "most": {"r²SCAN": 0.02, "HSE06": -0.1, "DD-PBE0": -0.61, "HISS": -0.47, "HSE06, relaxed": -0.14}}, "the level (0/−1) from the conduction edge, in eV": {"sites": 8, "mean": {"r²SCAN": -0.15, "HSE06": -0.28, "DD-PBE0": -0.8, "HISS": -0.73}, "standard_deviation": {"r²SCAN": 0.24, "HSE06": 0.29, "DD-PBE0": 0.27, "HISS": 0.26}, "least": {"r²SCAN": -0.39, "HSE06": -0.6, "DD-PBE0": -1.09, "HISS": -1.03}, "most": {"r²SCAN": 0.34, "HSE06": 0.27, "DD-PBE0": -0.28, "HISS": -0.23}}, "the level (−1/−2) from the conduction edge, in eV": {"sites": 8, "mean": {"r²SCAN": -0.22, "HSE06": -0.36, "DD-PBE0": -0.86, "HISS": -0.71}, "standard_deviation": {"r²SCAN": 0.31, "HSE06": 0.3, "DD-PBE0": 0.32, "HISS": 0.35}, "least": {"r²SCAN": -0.74, "HSE06": -0.95, "DD-PBE0": -1.47, "HISS": -1.36}, "most": {"r²SCAN": 0.18, "HSE06": -0.02, "DD-PBE0": -0.55, "HISS": -0.41}}, "the correlation energy U, which is the second electron's level less the first's, in eV": {"sites": 8, "mean": {"r²SCAN": -0.07, "HSE06": -0.08, "DD-PBE0": -0.06, "HISS": 0.02}, "standard_deviation": {"r²SCAN": 0.43, "HSE06": 0.47, "DD-PBE0": 0.49, "HISS": 0.5}, "least": {"r²SCAN": -0.95, "HSE06": -0.95, "DD-PBE0": -0.93, "HISS": -0.87}, "most": {"r²SCAN": 0.4, "HSE06": 0.36, "DD-PBE0": 0.44, "HISS": 0.62}}, "the formation energy at charge 0, in eV": {"sites": 7, "mean": {"r²SCAN": -0.13, "HSE06": 0.11, "DD-PBE0": 0.11, "HISS": 0.08, "HSE06, relaxed": 0.11}, "standard_deviation": {"r²SCAN": 0.07, "HSE06": 0.12, "DD-PBE0": 0.11, "HISS": 0.1, "HSE06, relaxed": 0.12}, "least": {"r²SCAN": -0.2, "HSE06": -0.02, "DD-PBE0": -0.02, "HISS": -0.03, "HSE06, relaxed": -0.02}, "most": {"r²SCAN": 0.0, "HSE06": 0.31, "DD-PBE0": 0.29, "HISS": 0.25, "HSE06, relaxed": 0.31}}, "the formation energy at charge −1, in eV": {"sites": 8, "mean": {"r²SCAN": -0.28, "HSE06": -0.18, "DD-PBE0": -0.7, "HISS": -0.66}, "standard_deviation": {"r²SCAN": 0.27, "HSE06": 0.3, "DD-PBE0": 0.29, "HISS": 0.28}, "least": {"r²SCAN": -0.6, "HSE06": -0.54, "DD-PBE0": -1.0, "HISS": -0.92}, "most": {"r²SCAN": 0.17, "HSE06": 0.3, "DD-PBE0": -0.26, "HISS": -0.22}}, "the formation energy at charge −2, in eV": {"sites": 8, "mean": {"r²SCAN": -0.5, "HSE06": -0.54, "DD-PBE0": -1.56, "HISS": -1.36, "HSE06, relaxed": -0.63}, "standard_deviation": {"r²SCAN": 0.39, "HSE06": 0.39, "DD-PBE0": 0.38, "HISS": 0.41, "HSE06, relaxed": 0.39}, "least": {"r²SCAN": -1.22, "HSE06": -1.28, "DD-PBE0": -2.31, "HISS": -2.2, "HSE06, relaxed": -1.37}, "most": {"r²SCAN": 0.05, "HSE06": 0.11, "DD-PBE0": -0.93, "HISS": -0.7, "HSE06, relaxed": 0.04}}}